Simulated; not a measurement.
{"formula": "C2H18MnN2O12S2", "space_group": "P-1", "property": "Bader charges", "method": {"name": "r²SCAN+U+rVV10 (U = 1.7 eV on Mn), with Bader's analysis of the density", "program": "our DFT code", "known_error": "In our tests on over 100 crystals, our DFT code's and VASP's mean charges of an element differed by 0.01 e in the median, and by about 0.3 e at most, in perchlorates, where our DFT code's match a calculation with all the electrons."}, "notes": ["Sites are numbered by element in the order of the structure's list, and are given only where an element's atoms differ by 0.05 e or more.", "A Bader charge is not an oxidation state: in a salt it's usually smaller, and in an alloy it also counts how the atoms share the space.", "Our own script averages the atoms' charges, and gives any maximum of the density on a bond between two like atoms of a non-metal or metalloid to those atoms.", "The remaining notes are on the crystal's structure and ground state.", "In our tests on oxides of divalent Mn or Ni, the gap in r²SCAN with a U was mostly too narrow, by up to 1.8 eV.", "r²SCAN+U+rVV10 can choose the wrong magnetic order, or give one to a crystal that really has none."], "caution": "The crystal's structure or ground state is in some doubt; see the notes after the results.", "structure": {"cell": {"a": 6.812, "b": 7.032, "c": 7.256, "alpha": 75.01, "beta": 70.68, "gamma": 78.77}, "sites": [["N", "2i", 0.3185, 0.4953, 0.7588], ["H", "2i", 0.0421, 0.7441, 0.3564], ["H", "2i", 0.1667, 0.6167, 0.1968], ["H", "2i", 0.1969, 0.594, 0.7205], ["H", "2i", 0.254, 0.9602, 0.616], ["H", "2i", 0.257, 0.38, 0.8739], ["H", "2i", 0.3642, 0.3352, 0.5391], ["H", "2i", 0.4111, 0.9452, 0.734], ["H", "2i", 0.4037, 0.5663, 0.8083], ["H", "2i", 0.4185, 0.6894, 0.3705], ["Mn", "1a", 0, 0, 0], ["C", "2i", 0.4568, 0.4153, 0.5839], ["S", "2i", 0.2075, 0.2195, 0.2513], ["O", "2i", 0.0006, 0.7376, 0.607], ["O", "2i", 0.0687, 0.7373, 0.2166], ["O", "2i", 0.1779, 0.1823, 0.0689], ["O", "2i", 0.2659, 0.9261, 0.7519], ["O", "2i", 0.3261, 0.3931, 0.1866], ["O", "2i", 0.3258, 0.0439, 0.3449]], "relaxed_in": "r²SCAN+U+rVV10 (U = 1.7 eV on Mn)", "starting_structure": "a measured one from the Crystallography Open Database"}, "values": {"mean_charges_e": {"N": -1.17, "H": 0.47, "Mn": 1.64, "C": 0.31, "S": 4.07, "O": -1.38}, "charges_of_unlike_sites_e": {"H1": 0.64, "H2": 0.64, "H3": 0.51, "H4": 0.64, "H5": 0.52, "H6": 0.07, "H7": 0.64, "H8": 0.5, "H9": 0.09, "O1": -1.42, "O2": -1.3, "O3": -1.44, "O4": -1.29, "O5": -1.43, "O6": -1.42}, "mean_basin_volumes_Å3": {"N": 12.7, "H": 2.8, "Mn": 10.2, "C": 7.8, "S": 3.6, "O": 16.7}}, "ground_state": {"method": "r²SCAN+U+rVV10", "program": "our DFT code", "energy_above_hull_meV_per_atom": 47, "magnetic_order": "ferromagnetic", "kind_of_order_is_decided_in_this_method": false}, "notes_on_the_results": {"notes": ["The remaining notes are on the crystal's structure and ground state.", "The magnetic order is undecided, since the lowest states are too close to rank with confidence.", "The gap depends on the order: in r²SCAN+U+rVV10 and on the same k-points, another state, with opposed spins and no net moment, has a gap that is 0.09 eV wider."]}, "run_times": {"this_property": ["Our DFT code, r²SCAN+U+rVV10 single point with Bader charges (37 atoms, 180 k-points, spin-polarised): 1.7 min on 16 vCPUs (Intel Xeon)."]}}